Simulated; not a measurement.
{"fragment": "cyclo[C(C(CH)(CH2))CCHC(CH3)CHCH]", "formula": "C10H9", "face": "Ru(10-15)", "about": "Part of a network of reactions for the thermal atomic layer deposition of Ru on itself. The slab was cut from the crystal at rev-vdW-DF2's lattice (a = 2.711, c = 4.276 Å), and is 7.2 Å thick, with its lowest 50% of atoms held. It has narrow (0001) terraces, between steps of both close-packed sorts. In rev-vdW-DF2's tests of this slab with Cl, CO and an adatom, a finer k-mesh than the energies' moved an energy of adsorption by up to 0.01 eV (0.6%), a wider cell (where the site was the same) by 0.01 eV (0.6%), and more held layers by 0.13 eV (7.0%), where the percentages are of those energies' mean size.", "method": "Plane-wave PAW DFT. rev-vdW-DF2 made the structures and vibrations, from starts that learned potentials proposed, and r²SCAN+rVV10, optB88-vdW and RPBE are single points on those structures. optB88-vdW is close kin to rev-vdW-DF2, so their agreement shows little, and RPBE has no dispersion, so it binds large fragments too weakly. A star marks what is adsorbed. Each fragment is alone in its cell on a clean face, where a film that grows is crowded and rough. Energies are electronic, with no zero-point energy unless they say so. The slab is Ru100, with its lowest 50 atoms held, in a cell of 1.69 nm² by 25 Å, with a dipole correction. Its k-mesh is 2×2 shifted for structures and 2×2 shifted for energies, which are extrapolated from a Gaussian smearing of 0.2 eV. Each energy had a search for lower electronic states. rev-vdW-DF2's also tested for a magnet, and the other methods have spin only where it found one. Free molecules and solids were relaxed in rev-vdW-DF2 too, in cells and meshes of their own, and each method has one cutoff for them and the slab. Atoms count as bonded within 1.22 times the sum of their covalent radii plus 0.1 Å, and hollows of different stacking aren't told apart. Wavenumbers are with the slab held still, so by the reduced mass the stretch of a bond to one of its atoms is too low, by up to about half where that atom is much the lighter.", "search": "The learned potential PET-MAD relaxed 112 starts, which were made by docking it at random sites. It then tried 96 changes to the lowest. Another learned potential relaxed 144 more starts. DFT relaxed 3 of the proposed structures.", "known_errors": ["Against 9 binding energies of H, O and small molecules on Ru, Rh and Ir, derived from measurements, the mean absolute error was 0.33 eV (29% of the mean size) in rev-vdW-DF2, 0.49 (43%) in r²SCAN+rVV10, 0.33 (29%) in optB88-vdW and 0.29 (25%) in RPBE. In rev-vdW-DF2, all of them were too strong. RPBE's error is mostly that of NH₃ and two alkanes, which it binds too weakly or not at all. In rev-vdW-DF2, 7 differences between them of over 0.2 eV (0.61 on average) were 25% off, and 100% had the right sign. So rev-vdW-DF2 missed our pass mark (0.2 eV and 25%, with differences under 50% off and 85% right in sign). Trends between faces are barely tested. No measured case had a halogen, a precursor or a large ligand, or was on Mo or a compound.", "A random 75 early fragments were searched again, about three times as hard and from another seed. In rev-vdW-DF2 that found a state over 0.1 eV lower (3% of a mean formation energy) in 6 of them, by at most 0.8 eV. The larger ones among them had had about 50 to 65 starts on PET-MAD, where later ones have 112."], "first_starts_that_became_something_else_on_PET-MAD": {"cyclo[C(C(CH)(CH2))CCHC(CH3)CCH]* + H*": 4, "[CH3][C]1[CH][C][C]([C]2[CH][CH2]2)[CH][CH]1*": 2, "[CH2][C]1[CH][C]2[CH][C]([CH3])[CH][CH][C]12*": 2, "[CH][C]1[CH2][CH]2[CH][C]([CH3])[CH][C][C]12*": 1, "others": 7}, "formation_energy_eV": {"reaction": "10 CH4(g) → cyclo[C(C(CH)(CH2))CCHC(CH3)CHCH]* + 15.5 H2(g)", "rev-vdW-DF2": 6.98, "r²SCAN+rVV10": 7.88, "optB88-vdW": 7.25, "RPBE": 11.04, "range": "4.06 eV, 49% of their mean size (0.90 eV without RPBE)", "signs": "agree"}, "in_rev-vdW-DF2": {"bonded": "C to 2 Ru (×2); C to 1 Ru (×6); C to 3 Ru", "bonds_to_the_slab_Å": {"C1–Ru(s)": [2.1, 2.12], "C3–Ru(s)": [2.34], "C4–Ru(s)": [2.19], "C7–Ru(s)": [2.35], "C8–Ru(s)": [2.05, 2.43, 2.5], "C9–Ru(s)": [2.33], "C11–Ru(s)": [2.12], "C16–Ru(s)": [2.44, 2.54], "C18–Ru(s)": [2.09]}, "own_bonds_Å": {"C1–C3": 1.48, "C3–C4": 1.44, "C3–C7": 1.49, "C7–C8": 1.46, "C8–C9": 1.45, "C9–C11": 1.46, "C11–C12": 1.51, "C11–C16": 1.44, "C7–C18": 1.46, "C16–C18": 1.44}, "bader_charge_e": -1.17, "bader_charges_e": {"C1": -0.35, "C3": -0.07, "C4": -0.16, "C7": -0.11, "C8": -0.27, "C9": -0.13, "C11": -0.1, "C12": 0.02, "C16": -0.12, "C18": -0.13}, "work_function_eV": {"clean": 4.87, "with_it": 4.28}, "d_band_centre_of_the_bonded_atoms_when_clean_eV": -1.45, "largest_move_of_a_slab_atom_Å": 0.16, "wavenumbers_cm-1": "92 134 156 209 210 236 270 283 295 335 362 377 420 436 489 523 550 590 598 625 661 708 728 741 775 790 858 886 929 941 955 988 1014 1054 1097 1124 1140 1202 1242 1269 1281 1291 1344 1350 1395 1403 1415 1428 2819 2915 2918 2918 2980 3012 3039 3060 3075", "poses_and_their_eV_above_it_on_the_structures_mesh": [["C to 2 Ru (×2); C to 1 Ru (×6); C to 3 Ru", 0.0], ["C to 2 Ru (×2); C to 1 Ru (×7)", 0.57], ["C to 3 Ru; H to 1 Ru; C to 1 Ru (×5); C to 2 Ru (×3)", 0.58]], "structure_Å": "C1 0.00 0.00 0.65; H2 0.13 -0.91 1.26; C3 -1.30 0.67 0.89; C4 -2.41 -0.06 1.46; H5 -3.16 0.52 1.99; H6 -2.18 -1.04 1.90; C7 -1.37 2.15 0.86; C8 -2.58 2.88 0.49; C9 -2.70 4.27 0.89; H10 -3.71 4.65 1.08; C11 -1.66 4.97 1.64; C12 -2.07 6.13 2.52; H13 -1.20 6.70 2.87; H14 -2.62 5.76 3.41; H15 -2.76 6.81 1.99; C16 -0.45 4.24 1.91; H17 0.27 4.68 2.61; C18 -0.34 2.83 1.65; H19 0.28 2.22 2.32; Ru(s) -0.16 -0.35 -1.44; Ru(s) 1.79 0.76 -0.13; Ru(s) -2.78 -0.20 -0.69; Ru(s) -1.42 2.10 -1.49; Ru(s) -2.74 4.48 -1.43; Ru(s) -4.09 2.17 -0.70; Ru(s) -0.64 5.62 -0.10; Ru(s) 0.72 3.24 -0.11"}, "run_times": ["a search for a fragment's poses with the learned potential PET-MAD (119 atoms): 1,670 s on 16 vCPUs (Intel Xeon).", "relaxations with a learned potential, and not DFT (119 atoms): 36 s on one shared H100.", "rev-vdW-DF2 relaxation of a slab, 4 runs (100 to 119 atoms): 60 to 1,059 s each on 16 vCPUs (AMD EPYC, Intel Xeon).", "rev-vdW-DF2 single point on a slab, with a search for lower electronic states, 3 runs (100 to 119 atoms): 44 to 773 s each on 16 vCPUs (AMD EPYC).", "r²SCAN+rVV10 single point on a slab, with a search for lower electronic states, 2 runs (100 to 119 atoms): 226 to 355 s each on 16 vCPUs (AMD EPYC).", "optB88-vdW single point on a slab, with a search for lower electronic states, 2 runs (100 to 119 atoms): 54 to 138 s each on 16 vCPUs (AMD EPYC, Intel Xeon).", "RPBE single point on a slab, with a search for lower electronic states, 2 runs (100 to 119 atoms): 59 to 106 s each on 16 vCPUs (Intel Xeon).", "rev-vdW-DF2 force constants of an adsorbate by finite differences in the DFT code, 4 runs (119 atoms): 1,152 to 3,437 s each on 16 vCPUs (Intel Xeon)."]}